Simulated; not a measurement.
{"formula": "CaTiIr2", "space_group": "P4/mmm", "property": "relaxed structure and formation energy", "method": {"name": "r²SCAN", "program": "our DFT code", "known_error": "On alloys and other crystals with few anions or none in our tests, it missed measured formation enthalpies by 0.05 eV per atom and volumes by 1.5% on average. Its competing phases and elements may have used any of our builds. Put on one zero, their energies agreed within 0.13 meV per atom in nine of ten, but about one magnetic run in fifty ended in another state."}, "notes": ["A learned potential took the relaxation's first steps, and DFT finished it. No distortion of lower symmetry was looked for, except any that an order of spins or orbitals brings, so the crystal may be unstable against one.", "The values with spin–orbit coupling rest on a further run, with no atom moved. All the others leave it out. In our tests on six compounds, our DFT code and VASP differed by 0.01 eV per atom on average in the coupling's effect on the formation energy.", "The hull is built from a list of measured and predicted phases of these elements, in the same method. Most of those were relaxed by a learned potential and then loosely by DFT, which in a few left the potential's cell as it was.", "In our tests the cohesive energies of 22 transition metals missed by 0.4 eV per atom on average, and a compound carries its elements' errors in proportion.", "The states at the Fermi level are averaged over about 0.1 eV.", "The formation energy is relative to fcc Ca, ω-Ti (lower in r²SCAN than its usual form) and fcc Ir.", "Our list of phases has no other structure of this formula, so none was compared."], "values": {"formation_energy_eV_per_atom": -0.704, "energy_above_hull_meV_per_atom": 33, "cohesive_energy_eV_per_atom": 5.96, "band_gap_eV": 0.0, "states_at_fermi_level_per_eV_per_atom": 0.35, "unenhanced_sommerfeld_coefficient_mJ_per_K2_per_mol_of_atoms": 0.82, "density_g_per_cm3": 11.48, "volume_Å3_per_atom": 17.08, "magnetic_order": "none", "formation_energy_with_spin_orbit_eV_per_atom": -0.689, "band_gap_with_spin_orbit_eV": 0.0, "states_at_fermi_level_with_spin_orbit_per_eV_per_atom": 0.36, "dimensions_of_bonding": 3, "is_polar": false, "nearest_neighbours_Å": {"Ti–Ir": 2.63, "Ca–Ir": 3.04}, "neighbours": {"Ca": "8 Ir at 3.04 Å and 4 Ca at 3.08 Å [cuboctahedron]", "Ti": "8 Ir at 2.63 Å and 4 Ti at 3.08 Å [distorted cuboctahedron]", "Ir": "4 Ti at 2.63 Å, 5 Ir (1 at 2.96 and 4 at 3.08 Å) and 4 Ca at 3.04 Å"}, "shortest_distances_of_other_pairs_Å": {"Ca–Ti": 3.6}, "lowest_mixture_of_other_formulas": [{"formula": "CaTi2Ir3", "space_group": "P4/mmm", "share_of_atoms": 0.5, "formation_energy_eV_per_atom": -0.811, "structure_is_from": "Alexandria"}, {"formula": "Ca2TiIr3", "space_group": "P6_3/mmc", "share_of_atoms": 0.5, "formation_energy_eV_per_atom": -0.663, "structure_is_by_analogy": true}], "energy_above_that_mixture_meV_per_atom": 33}, "structure": {"cell": {"a": 3.079, "c": 7.202}, "sites": [["Ca", "1a", 0, 0, 0], ["Ti", "1b", 0, 0, 0.5], ["Ir", "2h", 0.5, 0.5, 0.2944]], "relaxed_in": "r²SCAN", "before_relaxation": {"source": "a calculated one from the Alexandria database", "space_group": "P4/mmm", "cell": {"a": 3.09, "c": 7.281}, "sites": [["Ca", "1a", 0, 0, 0], ["Ti", "1b", 0, 0, 0.5], ["Ir", "2h", 0.5, 0.5, 0.2939]]}}, "notes_on_the_results": {"notes": ["No lower state came from starting with parallel or opposed spins."]}, "run_times": {"relaxation_and_ground_state": ["The learned potential PET-MAD, first guess at the structure, which DFT may not use (4 atoms): 12 s on 4 vCPUs (AMD EPYC).", "Our DFT code, r²SCAN single point, 10 runs: from 5 s (4 atoms, 486 k-points, light settings) to 17 s (8 atoms, 256 k-points, spin-polarised, light settings) on 4 vCPUs (AMD EPYC), summing to 92 s.", "Our DFT code, r²SCAN relaxation (4 atoms, 576 k-points, 5 steps): 6 s on 4 vCPUs (AMD EPYC).", "Our DFT code, r²SCAN relaxation (4 atoms, 3,072 k-points, 5 steps): 7 s on 16 vCPUs (AMD EPYC).", "Our DFT code, r²SCAN single point with band energies (4 atoms, 648 k-points, bands at 286 k-points): 12 s on 4 vCPUs (AMD EPYC).", "Our DFT code, r²SCAN single point with density of states (4 atoms, 2,000 k-points): 15 s on 4 vCPUs (AMD EPYC).", "Our DFT code, r²SCAN+SOC single point with density of states (4 atoms, 2,000 k-points): 12 s on 16 vCPUs (AMD EPYC).", "Together these used 14 vCPU-minutes."]}}